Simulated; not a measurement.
{"formula": "FeCoSi2", "space_group": "P2_1", "property": "orbital make-up of the electronic states", "method": {"name": "r²SCAN, with Löwdin's projections of the states", "program": "our DFT code", "known_error": "In our tests on 61 crystals, our DFT code and VASP agreed within 0.05 eV on a centre and 1 point on a share nine times in ten, but another choice of orbitals often changes a share by 10 to 60% of itself, and typically moves a centre by 0.1 eV, or by 0.3 for an early metal's d and 0.7 for a metal's p."}, "notes": ["Our DFT code projects the states on free atoms' orbitals, made orthogonal by Löwdin's method, and our own script averages over energy, so counts and shares are approximate.", "A shell's centre is the mean energy of the middle 80% of its filled states, over all its element's atoms, and its marks are the means around their 10% and 90% points. Its count includes its share of the bonds, so a formally empty shell has one too.", "Energies are from the Fermi level, and states are counted down to −12 eV, or −17 for Si 3p. A shell may have gaps between its marks, so its centre is a mean and needn't be a level. Weight in a distant band can pull a mark far out, and the centre too.", "Densities of states are of both spins, and are converged to about 5%, except beside narrow peaks and in dips. Those at the Fermi level are averaged over about 0.1 eV, so beside a steep edge they take in its tail.", "The rest of the states lies in shells that aren't named, such as most elements' outer s, or in no orbital, as between the atoms. Most metals' empty p shells aren't projected on, so their neighbours' counts and shares take in part of that weight.", "The remaining notes are on the crystal's structure and ground state.", "r²SCAN can give a metal moments that are too large, or that the real one lacks, and can choose the wrong order."], "structure": {"cell": {"a": 4.407, "b": 4.405, "c": 4.409, "beta": 90.22}, "sites": [["Fe", "2a", 0.1415, 0, 0.3872], ["Co", "2a", 0.3626, 0.2793, 0.8924], ["Si", "2a", 0.1563, 0.7995, 0.9045], ["Si", "2a", 0.3416, 0.4836, 0.4113]], "relaxed_in": "r²SCAN", "starting_structure": "a calculated one from the Materials Project"}, "values": {"filled_shells": {"Fe 3d": {"electrons_per_atom": 7.2, "centre_eV": -2.05, "lower_mark_eV": -4.8, "upper_mark_eV": -0.5}, "Co 3d": {"electrons_per_atom": 8.0, "centre_eV": -2.37, "lower_mark_eV": -4.8, "upper_mark_eV": -0.8}, "Si 3p": {"electrons_per_atom": 2.8, "centre_eV": -5.23, "lower_mark_eV": -10.0, "upper_mark_eV": -2.0}}, "states_at_the_fermi_level_per_eV_per_atom": 0.14, "mean_states_per_eV_per_atom_in_ranges_from_the_fermi_level": {"−1.5 to 0 eV": 0.96, "−0.3 to 0 eV": 0.33, "0 to 0.3 eV": 0.075, "0 to 1.5 eV": 0.32}, "shares_at_the_fermi_level_percent": {"Fe 3d": 68, "Co 3d": 18, "Si 3p": 8, "the rest": 5}, "states_at_the_fermi_level_per_eV_per_atom_of_its_element": {"Fe 3d": 0.37, "Co 3d": 0.1, "Si 3p": 0.023}}, "ground_state": {"method": "r²SCAN", "program": "our DFT code", "energy_above_hull_meV_per_atom": 0, "magnetic_order": "ferromagnetic"}, "notes_on_the_results": {"notes": ["Within 1.5 eV of the Fermi level the density of states, per eV and atom and averaged over about 0.1 eV, is highest (1.32) at −0.90 eV. Within 1.5 eV of the Fermi level it is lowest (0.068) at +0.15 eV."]}, "run_times": {"this_property": ["Our DFT code, r²SCAN single point with density of states (8 atoms, 8×8×8 k-mesh, 15×15×15 k-mesh for the density of states, spin-polarised): 88 s on 16 vCPUs (AMD EPYC)."]}}